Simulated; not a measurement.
{"formula": "DyHoTm2N4", "space_group": "P2/m", "property": "effective masses", "method": {"name": "r²SCAN without spin–orbit coupling or phonons, as the bare bands' conductivity masses, averaged over each edge's carriers at 300 K", "program": "Our DFT code and BoltzTraP2 26.3.1"}, "notes": ["A carrier's mass is the harmonic mean over directions.", "The distance to the next band is the least at one k-point, among the states within 0.1 eV of the edge.", "Real 4f levels, which are left out, can lie within the gap, and then take the place of a band edge.", "Coordinates of k are in the reciprocal axes of the conventional cell.", "The remaining notes are on the crystal's structure and ground state.", "Dy, Ho and Tm are calculated as trivalent, with their 4f electrons held in the core, so those moments and levels are left out. Their PAW files are pslibrary's, regenerated with an added f projector that was set by agreement with VASP.", "Tm's empty 4f level may really lie below the conduction band, and narrow the gap."], "caution": "Some of these results are doubtful; see the notes after them.", "values": {"electron_mass_mₑ": 0.19, "electron_masses_by_direction_mₑ": {"at 2° from [10−1]": 0.2, "across that direction": 0.19}, "electron_density_of_states_mass_mₑ": 0.56, "effective_density_of_conduction_states_at_300_K_per_cm3": 1e+19, "conduction_bottom_at": "zone-boundary point k = (0.5, 0.5, −0.5)", "distance_to_the_next_conduction_band_eV": 0.0, "hole_mass_mₑ": 0.47, "hole_masses_by_direction_mₑ": {"along b": 0.47, "along a": 0.47, "normal to the ab plane": 0.48}, "hole_density_of_states_mass_mₑ": 1.1, "effective_density_of_valence_states_at_300_K_per_cm3": 2.9e+19, "valence_top_at": "Γ", "distance_to_the_next_valence_band_eV": 0.0}, "structure": {"cell": {"a": 5.911, "b": 3.413, "c": 5.912, "beta": 109.47}, "sites": [["Dy", "1a", 0, 0, 0], ["Ho", "1e", 0.5, 0.5, 0], ["Tm", "1f", 0, 0.5, 0.5], ["Tm", "1g", 0.5, 0, 0.5], ["N", "2m", 0.2495, 0, 0.7465], ["N", "2n", 0.252, 0.5, 0.254]], "relaxed_in": "r²SCAN", "starting_structure": "a calculated one from the Alexandria database"}, "ground_state": {"method": "r²SCAN", "program": "our DFT code", "energy_above_hull_meV_per_atom": 5, "magnetic_order_without_4f_moments": "none"}, "notes_on_the_results": {"notes": ["The conduction band comes within 0.02 eV of its bottom at Γ too.", "Two bands meet at the conduction bottom, to within 5 meV.", "Three bands meet at the valence top, to within 5 meV.", "The gap of these bands, 0.44 eV, is well under HSE06's, 0.93, so a light band's mass is probably too light.", "The remaining notes are on the crystal's structure and ground state.", "In r²SCAN, a gap as narrow as this crystal's is often half the real one, or less."], "on_the_method": {"known_error": "These bands' gap is far from HSE06's, which our tests don't cover, and a light band's mass can then be off by a factor of two or more."}}, "run_times": {"this_property": ["Our DFT code, r²SCAN single point with band energies (8 atoms, 224 k-points, bands at 134 k-points): 29 s on 4 vCPUs (Intel Xeon).", "Our DFT code, r²SCAN single point with band energies, 4 runs (8 atoms, 224 k-points): from 6 s (bands at 288 k-points) to 11 s (bands at 320 k-points) on 16 vCPUs (Intel Xeon), summing to 33 s.", "BoltzTraP2, band interpolation and Boltzmann transport (8 atoms, 7 bands, 646 irreducible k-points): 9 s on 4 vCPUs (AMD EPYC).", "Together these used 11 vCPU-minutes."]}}